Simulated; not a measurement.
{"formula": "VPt4", "space_group": "I4/m", "property": "plasma frequency and Fermi velocity", "method": {"name": "r²SCAN", "program": "The DFT code and BoltzTraP2 26.3.1", "known_error": "In our tests on 28 metals, its plasma frequencies missed the measured ones by 13% in the median and were mostly too high, most of all in the magnets Fe and FeSn, at 1.7 and 2.6 times the measured."}, "notes": ["BoltzTraP2 interpolated the bands from 3774 irreducible k-points. The sums over the Fermi surface are at 300 K, without spin–orbit coupling. The plasma frequency is Drude's, unscreened. All electrons are taken to have one mean free path λ, which isn't calculated. Correlations that make electrons heavier are left out.", "These are the figures of the magnetic order that is given, and can change much with that order.", "The remaining notes are on the crystal's structure and ground state.", "r²SCAN can give a metal moments that are too large, or that the real one lacks, and can choose the wrong order."], "caution": "The crystal's structure or ground state is in some doubt; see the notes after the results.", "values": {"plasma_frequency_eV": 3.21, "rms_fermi_velocity_1e5_m_per_s": 2.32, "resistivity_times_mean_free_path_1e-16_ohm_m2": 12.1, "lowest_plasma_frequency_eV": 3.19, "highest_plasma_frequency_eV": 3.25, "resistivity_times_mean_free_path_along_best_axis_1e-16_ohm_m2": 12.1, "resistivity_times_mean_free_path_along_worst_axis_1e-16_ohm_m2": 12.1}, "structure": {"cell": {"a": 6.188, "c": 3.874}, "sites": [["V", "2a", 0, 0, 0], ["Pt", "8h", 0.2047, 0.3978, 0]], "relaxed_in": "r²SCAN", "starting_structure": "a calculated one from the Alexandria database"}, "ground_state": {"method": "r²SCAN", "program": "dft", "energy_above_hull_meV_per_atom": 51, "magnetic_order": "antiferromagnetic"}, "notes_on_the_results": {"notes": ["The plasma frequency is 3.19 eV in the ab plane and 3.25 along c, with a root mean square of 3.21.", "The resistivity times λ is 12.1 × 10⁻¹⁶ Ω m² in the ab plane and 12.1 along c, with a harmonic mean of 12.1.", "The remaining notes are on the crystal's structure and ground state.", "A further run with spin–orbit coupling ended with markedly other moments than the ground state's, which may or may not be the coupling's doing."]}, "run_times": {"this_property": ["r²SCAN single point with band energies, 19 runs (10 atoms, 648 k-points, spin-polarised): from 13 s (bands at 80 k-points) to 44 s (bands at 472 k-points) on 16 vCPUs, summing to 7.7 min.", "BoltzTraP2, band interpolation and Boltzmann transport, 4 runs (10 atoms, 22 bands): from 6 s (80 irreducible k-points) to 15 s (1,368 irreducible k-points) on 4 vCPUs (Intel Xeon), summing to 34 s.", "BoltzTraP2, band interpolation and Boltzmann transport (10 atoms, 22 bands, 3,774 irreducible k-points): 73 s on 32 vCPUs (AMD EPYC).", "Together these used 2.7 vCPU-hours."]}}